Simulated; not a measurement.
{"formula": "Li3TcO4", "space_group": "Pmmn", "property": "Bader charges", "method": {"name": "r²SCAN, with Bader's analysis of the density", "program": "our DFT code", "known_error": "In our tests on over 100 crystals, our DFT code's and VASP's mean charges of an element differed by 0.01 e in the median, and by about 0.3 e at most, in perchlorates, where our DFT code's match a calculation with all the electrons."}, "notes": ["Sites are numbered by element in the order of the structure's list, and are given only where an element's atoms differ by 0.05 e or more.", "A Bader charge is not an oxidation state: in a salt it's usually smaller, and in an alloy it also counts how the atoms share the space.", "Our own script averages the atoms' charges, and gives any maximum of the density on a bond between two like atoms of a non-metal or metalloid to those atoms.", "The remaining notes are on the crystal's structure and ground state.", "r²SCAN can choose the wrong magnetic order, or give one to a crystal that really has none."], "caution": "The crystal's structure or ground state is in some doubt; see the notes after the results.", "structure": {"origin_choice": 2, "cell": {"a": 4.029, "b": 6.856, "c": 5.866}, "sites": [["Li", "2a", 0.25, 0.25, 0.1784], ["Li", "4e", 0.25, 0.5078, 0.6643], ["Tc", "2b", 0.25, 0.75, 0.165], ["O", "2a", 0.25, 0.25, 0.8342], ["O", "2b", 0.25, 0.75, 0.8526], ["O", "4e", 0.25, 0.5205, 0.3232]], "relaxed_in": "r²SCAN", "starting_structure": "a calculated one from the Open Quantum Materials Database"}, "values": {"mean_charges_e": {"Li": 0.9, "Tc": 2.24, "O": -1.23}, "charges_of_unlike_sites_e": {"O1": -1.28, "O2": -1.22, "O3": -1.21}, "mean_basin_volumes_Å3": {"Li": 2.9, "Tc": 11.3, "O": 15.2}}, "ground_state": {"method": "r²SCAN", "program": "our DFT code", "energy_above_hull_meV_per_atom": 0, "magnetic_order": "antiferromagnetic"}, "notes_on_the_results": {"notes": ["The remaining notes are on the crystal's structure and ground state.", "Without a U, the gap in r²SCAN of a compound with moments on an open d shell can be several times too narrow."]}, "run_times": {"this_property": ["Our DFT code, r²SCAN single point with Bader charges (32 atoms, 120 k-points, spin-polarised): 26 s on 16 vCPUs (Intel Xeon)."]}}